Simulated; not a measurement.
{"what": "The passage of one Mo atom through monolayer 1H-MoS₂ with Nb in place of one Mo.", "series": ["Metals through monolayer 1H-MoS₂ with Nb in place of one Mo (the metal changes)", "Mo through openings in monolayer 1H-MoS₂ (the opening changes)"], "method": "Plane-wave PAW DFT in our DFT code, with a smooth cutoff about 450 eV, Gaussian smearing of 0.01 eV, a dipole correction and a search for lower electronic states at each minimum and top. Structures, and every value that names no other method, are from r²SCAN+rVV10 on Γ alone, at its own lattice constant. The values of HSE06+rVV10, rev-vdW-DF2, RPBE are single points at those structures, and not their own minima or saddles. HSE06's rVV10 has our DFT code's own fitted damping. RPBE has no dispersion. Each value under energies includes the change that r²SCAN+rVV10 gave on a Γ-centred 3×3 k-mesh. The periodic cell is neutral, with one guest, and the sheet free-standing, with no substrate, metal film or field. Energies are static, with no zero-point or thermal terms, and with collinear spin and no spin–orbit coupling.", "search": "The learned potential PET-MAD-S 1.6 proposed the structures: it dropped the atom on up to ten spots of each face (or of one, where they're alike) and put it at 16 random places in the sheet, all within 2.4 Å of the defect's middle, and relaxed 14 ways through, of which 3 had their minima relaxed in DFT. The minima and tops given here were then relaxed in r²SCAN+rVV10, with every atom free and the cell fixed, the tops by a climbing elastic band. The atom was also dropped into the widest channel in r²SCAN+rVV10 itself. The path is the lowest over all those hops, which may be joined through copies by symmetry. Hops that looked far lower than the highest weren't climbed. No path was tried on which the atom stays behind in place of one of the sheet's, so a lower route may exist.", "lab_check": "The barriers are unchecked, as we found no measured one for a metal's passage through a known opening. Against related measurements, mostly on supported sheets or bulk crystals, r²SCAN+rVV10 missed two of our marks. Taking a top under the free atom's energy plus 0.3 eV as passable, it gave 4 of 5 reported outcomes (3 of them inferred with DFT's help), but not the only one that was blocked, Au at bilayer silica. For K on graphene it gave a binding 46% (0.46 eV) stronger, and a height just over 7% lower, than those on graphite, against marks of 25% and 7%. It met our marks on 6 bond lengths in graphene's holes (1.2% off on average; 4 are EXAFS fits of N-doped carbon powders) and on adatoms' sites and magnetism (5 of 6 right, but not Co's site).", "known_errors": "The search can miss a lower path or minimum. A second one, with other random starts and twice the effort, moved 5 of 58 random cases' barriers by over 0.1 eV: one down by 0.4 eV (53%), and four up by 8 to 14%. Another learned potential led DFT to a barrier over 0.1 eV lower in 2 of 27 (by 4 to 5%), and to such a deeper minimum in 1 of 28 (by 7% of its binding). Cells about twice as large moved 10 barriers by 0.05 eV on average (1.5% of their mean, but 45% of the smallest), and their binding energies by up to 7%, though the cases that depend most on the k-mesh weren't among them. In 4 cases VASP, on the same structures, differed by up to 0.02 eV in the barrier (at most 8%) and up to 0.13 eV in the binding energy (29% of that one).", "definitions": "A minimum counts if the guest has pulled none of the sheet's atoms from its place and lies within 3.2 Å of the defect's axis, or else only where no other was found. A landing is the lowest such one that an atom dropped from that side relaxed into, which can lie within the sheet, or at which the proposed paths stopped at over 2.1 Å from the middle on that side, if the way from there has the same top. A barrier is the path's top over that landing, so it leaves out the energy to get away again afterwards. The binding energy is the free atom's and the empty sheet's, less that of the deepest minimum that counts, which needn't lie on the path. A height is over the sheet's middle plane, as that lies about the atom. The solid metal is bcc Mo.", "empty_sheet": {"cell": "Mo26S54Nb1", "unstrained_lattice_constant_A": 3.172, "faces_are_alike": true, "widest_straight_channel_radius_to_the_nuclei_A": 1.82, "cell_moment_muB": {"r²SCAN+rVV10": 1.0, "HSE06+rVV10": 1.0, "rev-vdW-DF2": 1.0, "RPBE": 1.0}, "highest_filled_and_lowest_empty_level_from_the_upper_vacuum_eV": {"r²SCAN+rVV10": [-6.12, -5.98], "HSE06+rVV10": [-6.37, -6.03]}, "about": "This is the lowest form that was found from starts near the plain cut. One whose atoms have hopped to other sites could be lower.", "largest_move_as_the_opening_relaxed_A": 0.05}, "free_atom_moment_muB": {"r²SCAN+rVV10": 6.0, "HSE06+rVV10": 6.0, "rev-vdW-DF2": 6.0, "RPBE": 6.0}, "outcome": "A trap lies on the path, out of which the atom has to climb about 3.2 eV in r²SCAN+rVV10, more than the barrier from above. In r²SCAN+rVV10 the cell's moment is 5 μB at the upper landing and 1 at the top, so the barrier assumes that the spin changes freely on the way.", "energies": {"barrier_from_above_eV": {"r²SCAN+rVV10": 3.05, "HSE06+rVV10": 3.01, "rev-vdW-DF2": 2.37, "RPBE": 2.88}, "binding_energy_eV": {"r²SCAN+rVV10": 2.79, "HSE06+rVV10": 3.07, "rev-vdW-DF2": 3.05, "RPBE": 2.28}, "top_over_the_free_atom_eV": {"r²SCAN+rVV10": 0.26, "HSE06+rVV10": -0.06, "rev-vdW-DF2": -0.67, "RPBE": 0.6}, "deepest_minimum_over_the_solid_metal_eV": {"r²SCAN+rVV10": 3.2}, "top_over_the_solid_metal_eV": {"r²SCAN+rVV10": 6.25}, "deepest_minimum_over_an_adatom_on_the_perfect_sheet_eV": {"r²SCAN+rVV10": -1.61, "HSE06+rVV10": -1.86, "rev-vdW-DF2": -1.34, "RPBE": -1.46}, "top_over_an_adatom_on_the_perfect_sheet_eV": {"r²SCAN+rVV10": 1.44, "HSE06+rVV10": 1.15, "rev-vdW-DF2": 1.04, "RPBE": 1.42}}, "agreement": {"barrier_from_above": "The 4 functionals span 0.68 eV (22% of r²SCAN+rVV10's value), and agree on the sign.", "binding_energy": "The 4 functionals span 0.79 eV (28% of r²SCAN+rVV10's value), and agree on the sign.", "top_over_the_free_atom": "The 4 functionals span 1.27 eV (488% of r²SCAN+rVV10's value), and differ in sign."}, "landing_from_above": {"height_A": 3.07, "nearest_neighbours_A": {"S": [2.45, 2.45, 2.45], "Nb": [3.07]}, "guest_hirshfeld_moment_muB": 3.85, "guest_bader_charge_e": 0.89, "largest_move_of_a_sheet_atom_A": 0.09, "cell_moment_muB": {"r²SCAN+rVV10": 5.0, "HSE06+rVV10": 5.0, "rev-vdW-DF2": 5.0, "RPBE": 5.0}, "highest_filled_and_lowest_empty_level_from_the_upper_vacuum_eV": {"r²SCAN+rVV10": [-5.11, -4.01], "HSE06+rVV10": [-5.45, -3.83]}}, "top_of_the_path": {"height_A": 0.07, "nearest_neighbours_A": {"S": [2.32, 2.36, 2.44, 2.45, 2.71], "Mo": [2.37, 2.37, 2.54], "Nb": [3.13]}, "guest_hirshfeld_moment_muB": 0.04, "guest_bader_charge_e": 0.98, "sheet_bonds_opened": ["Mo–S from 2.40 to 3.65 Å", "Mo–S from 2.40 to 3.52 Å"], "largest_move_of_a_sheet_atom_A": 0.85, "cell_moment_muB": {"r²SCAN+rVV10": 1.0, "HSE06+rVV10": 1.0, "rev-vdW-DF2": 1.0, "RPBE": 1.0}, "highest_filled_and_lowest_empty_level_from_the_upper_vacuum_eV": {"r²SCAN+rVV10": [-5.77, -5.41], "HSE06+rVV10": [-6.11, -5.3]}, "energy_of_bending_the_sheet_alone_eV": 7.33}, "lower_minimum_with_an_atom_of_the_sheet_out_of_its_place": {"under_the_deepest_that_counts_eV": 0.25, "height_A": 2.0, "from_the_axis_A": 2.76, "nearest_neighbours_A": {"S": [2.12, 2.44, 2.44], "Mo": [2.63, 2.63], "Nb": [3.29]}, "sheet_bonds_opened": ["Nb–S from 2.45 to 3.61 Å", "Mo–S from 2.40 to 4.20 Å", "Mo–S from 2.40 to 4.20 Å"]}, "path": {"about": "From above to below, in r²SCAN+rVV10, without the finer mesh. Energies count from the landing from above, and the images' include the smearing's entropy.", "steps": [{"minimum_eV": 0.0, "height_A": 3.07, "nearest_neighbours_A": {"S": [2.45, 2.45, 2.45], "Nb": [3.07]}}, {"hop": "climbed", "top_eV": 0.34, "images_height_A": [3.07, 3.18, 3.3, 3.3, 3.23, 3.14], "images_eV": [0.0, 0.12, 0.29, 0.34, 0.33, 0.3], "images_cell_moment_muB": [5.0, 5.0, 5.0, 5.0, 5.0, 5.0]}, {"minimum_eV": 0.3, "height_A": 3.14, "nearest_neighbours_A": {"S": [2.46, 2.46, 2.5]}}, {"hop": "climbed", "top_eV": 0.42, "images_height_A": [3.14, 3.26, 3.34, 3.31, 3.19, 3.05], "images_eV": [0.3, 0.36, 0.42, 0.37, 0.24, 0.15], "images_cell_moment_muB": [5.0, 5.0, 5.0, 5.0, 5.0, 5.0]}, {"minimum_eV": 0.15, "height_A": 3.05, "nearest_neighbours_A": {"S": [2.42, 2.43, 2.44], "Mo": [3.04]}}, {"hop": "climbed", "top_eV": 0.42, "images_height_A": [3.05, 3.29, 3.38, 3.31, 3.21], "images_eV": [0.15, 0.33, 0.42, 0.4, 0.37], "images_cell_moment_muB": [5.0, 5.0, 5.0, 5.0, 5.0]}, {"minimum_eV": 0.37, "height_A": 3.21, "nearest_neighbours_A": {"S": [2.44, 2.52, 2.52]}}, {"hop": "climbed", "top_eV": 1.35, "images_height_A": [3.21, 2.3, 2.05, 1.95, 2.0], "images_eV": [0.37, 1.35, 0.81, -0.15, -0.25], "images_cell_moment_muB": [5.0, 1.0, 1.0, 1.0, 1.0]}, {"minimum_eV": -0.25, "height_A": 2.0, "nearest_neighbours_A": {"S": [2.12, 2.44, 2.44], "Mo": [2.63, 2.63], "Nb": [3.29]}}, {"hop": "climbed", "top_eV": 2.99, "images_height_A": [2.0, 1.06, 1.61, 0.26, 0.07, -0.0], "images_eV": [-0.25, 0.82, 1.2, 2.87, 2.99, 2.97], "images_cell_moment_muB": [1.0, 1.0, 1.0, 1.0, 1.0, 1.0]}, {"minimum_eV": 2.97, "height_A": -0.0, "nearest_neighbours_A": {"S": [2.33, 2.33, 2.45, 2.45], "Mo": [2.34, 2.34, 2.58], "Nb": [3.03]}}, {"hop": "a copy of another by symmetry", "top_eV": 2.99, "images_height_A": [0.0, -0.07, -0.26, -1.61, -1.06, -2.0], "images_eV": [2.97, 2.99, 2.87, 1.2, 0.82, -0.25], "images_cell_moment_muB": [1.0, 1.0, 1.0, 1.0, 1.0, 1.0]}, {"minimum_eV": -0.25, "height_A": -2.0, "nearest_neighbours_A": {"S": [2.12, 2.44, 2.44], "Mo": [2.63, 2.63], "Nb": [3.29]}}, {"hop": "a copy of another by symmetry", "top_eV": 1.35, "images_height_A": [-2.0, -1.95, -2.05, -2.3, -3.21], "images_eV": [-0.25, -0.15, 0.81, 1.35, 0.37], "images_cell_moment_muB": [1.0, 1.0, 1.0, 1.0, 5.0]}, {"minimum_eV": 0.37, "height_A": -3.21, "nearest_neighbours_A": {"S": [2.44, 2.52, 2.52]}}, {"hop": "a copy of another by symmetry", "top_eV": 0.42, "images_height_A": [-3.21, -3.31, -3.38, -3.29, -3.05], "images_eV": [0.37, 0.4, 0.42, 0.33, 0.15], "images_cell_moment_muB": [5.0, 5.0, 5.0, 5.0, 5.0]}, {"minimum_eV": 0.15, "height_A": -3.05, "nearest_neighbours_A": {"S": [2.42, 2.43, 2.44], "Mo": [3.04]}}, {"hop": "a copy of another by symmetry", "top_eV": 0.42, "images_height_A": [-3.05, -3.19, -3.31, -3.34, -3.26, -3.14], "images_eV": [0.15, 0.24, 0.37, 0.42, 0.36, 0.3], "images_cell_moment_muB": [5.0, 5.0, 5.0, 5.0, 5.0, 5.0]}, {"minimum_eV": 0.3, "height_A": -3.14, "nearest_neighbours_A": {"S": [2.46, 2.46, 2.5]}}, {"hop": "a copy of another by symmetry", "top_eV": 0.34, "images_height_A": [-3.14, -3.23, -3.3, -3.3, -3.18, -3.07], "images_eV": [0.3, 0.33, 0.34, 0.29, 0.12, 0.0], "images_cell_moment_muB": [5.0, 5.0, 5.0, 5.0, 5.0, 5.0]}, {"minimum_eV": 0.0, "height_A": -3.07, "nearest_neighbours_A": {"S": [2.45, 2.45, 2.45], "Nb": [3.07]}}], "crosses_this_far_from_the_axis_A": 3.1, "higher_paths_tops_eV": [3.14, 3.17, 3.46]}, "structures": {"about": "Cartesian positions in Å, from r²SCAN+rVV10, of the guest and of 24 of the sheet's atoms about its way.", "cell": [[14.276, 8.242, 0.0], [-14.276, 8.242, 0.0], [0.0, 0.0, 17.0]], "empty": ["Mo 3.20 -0.01 0.00", "Mo -4.76 2.75 0.00", "S -3.17 1.83 1.55", "S -3.17 1.83 -1.55", "Nb 0.00 0.00 0.00", "S 1.63 -0.94 1.56", "S 1.63 -0.94 -1.56", "Mo -1.59 2.78 0.00", "S 0.00 1.88 1.56", "S 0.00 1.88 -1.56", "Mo 1.59 2.78 0.00", "Mo 0.00 -5.49 0.00", "Mo -1.61 -2.77 0.00", "S 0.00 -3.66 1.55", "S 0.00 -3.66 -1.55", "Mo 1.61 -2.77 0.00", "Mo -4.78 -2.76 0.00", "S -3.19 -3.68 1.55", "S -3.19 -3.68 -1.55", "S -4.78 -0.92 1.55", "S -4.78 -0.92 -1.55", "Mo -3.20 -0.01 0.00", "S -1.63 -0.94 1.56", "S -1.63 -0.94 -1.56"], "landing_from_above": ["Mo 0.00 0.00 3.11", "Mo 3.21 0.01 0.02", "Mo -4.76 2.75 0.00", "S -3.19 1.84 1.56", "S -3.17 1.83 -1.55", "Nb 0.00 0.00 0.04", "S 1.69 -0.97 1.63", "S 1.61 -0.93 -1.53", "Mo -1.61 2.78 0.02", "S 0.00 1.95 1.62", "S 0.00 1.86 -1.53", "Mo 1.61 2.78 0.02", "Mo 0.00 -5.50 0.00", "Mo -1.60 -2.78 0.02", "S 0.00 -3.68 1.56", "S 0.00 -3.66 -1.55", "Mo 1.60 -2.78 0.02", "Mo -4.77 -2.75 0.00", "S -3.20 -3.69 1.56", "S -3.18 -3.67 -1.56", "S -4.80 -0.92 1.56", "S -4.77 -0.91 -1.56", "Mo -3.21 0.01 0.02", "S -1.69 -0.97 1.62", "S -1.61 -0.93 -1.53"], "top_of_the_path": ["Mo -2.79 -1.62 0.07", "Mo 3.15 -0.03 -0.03", "Mo -4.84 2.94 0.19", "S -3.23 2.35 1.98", "S -3.24 2.00 -1.35", "Nb -0.09 -0.05 0.00", "S 1.57 -1.03 1.48", "S 1.59 -0.92 -1.63", "Mo -1.62 2.87 0.15", "S 0.00 1.85 1.61", "S -0.10 1.87 -1.49", "Mo 1.55 2.75 0.03", "Mo 0.14 -5.66 -0.20", "Mo -1.22 -3.27 -0.57", "S 0.08 -3.79 1.28", "S 0.44 -3.96 -1.97", "Mo 1.68 -2.84 -0.17", "Mo -4.99 -2.88 0.02", "S -3.06 -3.66 1.38", "S -3.34 -3.73 -1.70", "S -4.85 -0.98 1.72", "S -4.64 -0.84 -1.33", "Mo -3.39 0.63 0.50", "S -1.71 -0.58 1.84", "S -1.42 -1.18 -1.79"]}, "run_times": ["relaxation with r²SCAN+rVV10 in our DFT code (3 atoms): 6 s on 8 vCPUs (AMD EPYC).", "starting structures, relaxed by the learned potential PET-MAD-S 1.6 (81 atoms): 45 s on 4 vCPUs (AMD EPYC).", "r²SCAN+rVV10 relaxations in our DFT code, with searches for lower electronic states, 23 runs (81 to 82 atoms): 160 to 1,405 s each on 16 vCPUs (AMD EPYC, Intel Xeon).", "a search for resting places and paths, by the learned potential PET-MAD-S 1.6 (82 atoms): 2,152 s on 8 vCPUs (AMD EPYC).", "r²SCAN+rVV10 climbing elastic band in our DFT code, with a search for lower electronic states at its top, 12 runs (82 atoms): 437 to 3,764 s each on 16 vCPUs (AMD EPYC, Intel Xeon).", "single points in our DFT code, with searches for lower electronic states, by r²SCAN+rVV10, rev-vdW-DF2, RPBE, 4 runs (1 to 82 atoms): 29 to 814 s each on 16 vCPUs (AMD EPYC, Intel Xeon).", "HSE06+rVV10 single point in our DFT code, started from r²SCAN+rVV10's, with searches for lower electronic states, 4 runs (1 to 82 atoms): 16 to 78 s each on one H200.", "single points in our DFT code, with searches for lower electronic states, by r²SCAN+rVV10 (81 atoms): 324 s on 16 vCPUs (AMD EPYC).", "r²SCAN+rVV10 relaxation of the solid metal in our DFT code (1 atoms): 9 s on 8 vCPUs (AMD EPYC)."]}